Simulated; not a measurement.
{"formula": "Sr2Au6Ga3", "space_group": "R-3c", "property": "orbital make-up of the electronic states", "method": {"name": "r²SCAN, with Löwdin's projections of the states", "program": "our DFT code", "known_error": "In our tests on 61 crystals, our DFT code and VASP agreed within 0.05 eV on a centre and 1 point on a share nine times in ten, but another choice of orbitals often changes a share by 10 to 60% of itself, and typically moves a centre by 0.1 eV, or by 0.3 for an early metal's d and 0.7 for a metal's p."}, "notes": ["Our DFT code projects the states on free atoms' orbitals, made orthogonal by Löwdin's method, and our own script averages over energy, so counts and shares are approximate.", "A shell's centre is the mean energy of the middle 80% of its filled states, over all its element's atoms, and its marks are the means around their 10% and 90% points. Its count includes its share of the bonds, so a formally empty shell has one too.", "Energies are from the Fermi level, and states are counted down to −12 eV, or −17 for Ga 4s and Ga 4p. A shell may have gaps between its marks, so its centre is a mean and needn't be a level. Weight in a distant band can pull a mark far out, and the centre too.", "Densities of states are of both spins, and are converged to about 5%, except beside narrow peaks and in dips. Those at the Fermi level are averaged over about 0.1 eV, so beside a steep edge they take in its tail.", "The rest of the states lies in shells that aren't named, such as most elements' outer s, or in no orbital, as between the atoms. Most metals' empty p shells aren't projected on, so their neighbours' counts and shares take in part of that weight.", "The empty d shell of Sr is projected on for the shares, and not for the counts.", "The d shell of Sr is wide enough to take in part of the neighbours' states, so its weight at the Fermi level can be too high.", "These states are calculated without spin–orbit coupling, which would split Au 5d."], "structure": {"cell": {"a": 8.469, "c": 21.989}, "sites": [["Sr", "12c", 0, 0, 0.0893], ["Au", "36f", 0.0172, 0.3732, 0.3482], ["Ga", "18e", 0.1941, 0, 0.25]], "relaxed_in": "r²SCAN", "starting_structure": "a calculated one from the Materials Project"}, "values": {"filled_shells": {"Au 5d": {"electrons_per_atom": 9.7, "centre_eV": -4.86, "lower_mark_eV": -6.1, "upper_mark_eV": -3.4}, "Ga 4s": {"electrons_per_atom": 1.3, "centre_eV": -6.95, "lower_mark_eV": -9.9, "upper_mark_eV": -1.6}, "Ga 4p": {"electrons_per_atom": 2.6, "centre_eV": -3.67, "lower_mark_eV": -7.4, "upper_mark_eV": -0.5}}, "states_at_the_fermi_level_per_eV_per_atom": 0.28, "mean_states_per_eV_per_atom_in_ranges_from_the_fermi_level": {"−1.5 to 0 eV": 0.32, "−0.3 to 0 eV": 0.29, "0 to 0.3 eV": 0.28, "0 to 1.5 eV": 0.33}, "shares_at_the_fermi_level_percent": {"Ga 4p": 36, "Sr 4d": 20, "Au 5d": 11, "Ga 4s": 4, "the rest": 29}, "states_at_the_fermi_level_per_eV_per_atom_of_its_element": {"Sr 4d": 0.31, "Au 5d": 0.056, "Ga 4s": 0.037, "Ga 4p": 0.37}}, "ground_state": {"method": "r²SCAN", "program": "our DFT code", "energy_above_hull_meV_per_atom": 0, "magnetic_order": "none"}, "notes_on_the_results": {"notes": ["Within 1.5 eV of the Fermi level the density of states, per eV and atom and averaged over about 0.1 eV, is highest (0.46) at +0.75 eV. It stays above half of that from −1.63 to +1.33 eV, which reaches beyond those 1.5 eV. Within 1.5 eV of the Fermi level it is lowest (0.19) at +1.45 eV."]}, "run_times": {"this_property": ["Our DFT code, r²SCAN single point with density of states, 2 runs (22 atoms, 5×5×5 k-mesh, 10×10×10 k-mesh for the density of states): 68 to 80 s each on 16 vCPUs (AMD EPYC).", "Of these, the runs added for the analysis of the shells (methods run: r²SCAN) used 18 vCPU-minutes.", "Of these, the runs added for the analysis of the Fermi level (methods run: r²SCAN) used 21 vCPU-minutes.", "A calculation may also rest on runs that weren't added for it."]}}